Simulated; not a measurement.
{"formula": "Zr4AuC2Bi", "space_group": "P-6m2", "property": "electric field gradients and quadrupole couplings", "method": {"name": "r²SCAN", "program": "dft", "known_error": "These runs use's own PAW data, which differ from the ground state's."}, "notes": ["Spin–orbit coupling is left out, which can move the gradients at and beside Au and Bi. In our tests it moved some heavy elements' by next to nothing, and Bi's in Bi₂Se₃ by over half.", "At Zr1, Zr2, Au and C, a coarser mesh of k-points may change the gradient by up to a quarter, or by 0.04 × 10²¹ V/m² where it is small."], "caution": "Some of these results are doubtful; see the notes after them.", "values": {"sites": {"Zr1": {"Vzz_1e21_V_per_m2": 3.51, "asymmetry": 0.0, "isotope": "91Zr", "quadrupole_coupling_size_MHz": 14.9, "highest_NQR_line_MHz": 4.48}, "Zr2": {"Vzz_1e21_V_per_m2": 1.87, "asymmetry": 0.0, "isotope": "91Zr", "quadrupole_coupling_size_MHz": 7.94, "highest_NQR_line_MHz": 2.38}, "Au": {"Vzz_1e21_V_per_m2": -31.1, "asymmetry": 0.0, "isotope": "197Au", "quadrupole_coupling_size_MHz": 411, "highest_NQR_line_MHz": 206}, "C": {"Vzz_1e21_V_per_m2": 0.03}, "Bi": {"Vzz_1e21_V_per_m2": -57.5, "asymmetry": 0.0, "Vzz_axis": "along c", "isotope": "209Bi", "quadrupole_coupling_size_MHz": 587, "highest_NQR_line_MHz": 97.8}}}, "structure": {"cell": {"a": 3.399, "c": 14.286}, "sites": [["Zr", "2g", 0, 0, 0.3294], ["Zr", "2h", "1/3", "2/3", 0.1544], ["Au", "1a", 0, 0, 0], ["C", "2i", "2/3", "1/3", 0.2432], ["Bi", "1d", "1/3", "2/3", 0.5]], "relaxed_in": "r²SCAN", "starting_structure": "a calculated one from the Open Quantum Materials Database"}, "ground_state": {"method": "r²SCAN", "program": "dft", "energy_above_hull_meV_per_atom": 50, "magnetic_order": "none"}, "notes_on_the_results": {"notes": ["The gradients are for atoms at rest. Vzz is the tensor's principal value of largest size. A coupling is the size of eQVzz/h, for the isotope's tabulated quadrupole moment Q (Stone, IAEA, INDC(NDS)-0833, 2021, and for Bi arXiv:2503.19488). A site's number counts its element's sites in the structure's order.", "By Löwdin's projections in the DFT code, Bi's p orbital along the axis of Vzz holds 1.35 electrons, and the two across it 1.07 each on average. These counts move charge from anions to cations, so they compare only between sites with like neighbours, and to about 0.03 electron. In our tests such counts followed large changes of a gradient, but not always those of about 10%.", "The gradient at Au is less sure than the known error says. Those of linear gold(I) were 11 to 38% too small, and those of square-planar gold(III) up to 1.9 mm/s off, most of all where the measured one is near zero.", "At C the asymmetry comes out as 0.00. Only Vzz is given as a value, and it shows only that the gradient is near zero, since in a metal so small a one may be mostly the k-mesh's noise."]}, "run_times": {"this_property": ["r²SCAN single point with electric field gradients (8 atoms, 3,456 k-points): 62 s on 4 vCPUs (Intel Xeon).", "r²SCAN single point with electric field gradients on a coarser k-mesh as a check (8 atoms, 1,805 k-points): 27 s on 4 vCPUs (Intel Xeon).", "r²SCAN single point (8 atoms, 900 k-points): 36 s on 4 vCPUs (Intel Xeon).", "Together these used 8.3 vCPU-minutes."]}}